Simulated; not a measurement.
{"material": "amorphous Be₀.₇Zr₀.₃O₁.₃ on GaN", "family": "amorphous insulators on GaN and silicon carbide", "design": {"channel": "GaN", "host": "Be", "guest": "Zr", "share": 0.3, "nitrogen": 0}, "what": "one periodic stack of amorphous Be₀.₇Zr₀.₃O₁.₃ and GaN(0001), with two interfaces", "formula": "Be40Ga120Zr17H18N120O83", "method": "Quenched from the melt with the learned potential PET-MAD, and partly relaxed in r²SCAN with the channel's inner planes held. The barriers use this stack's line-up, HSE06 edges for the channel, and dielectric-dependent PBE0 edges for the vibrating glass. The channel is two mirrored halves, whose backs are capped with hydrogen and face each other across a gap.", "check_against_measurements": {"summary": "Barriers for holes were compared with 18 photoemission values from three groups, mostly of simple oxides on GaN. A change of insulator within one group's values was 0.63 eV off, against 1.03 eV for predicting no change, but among the metal oxides alone it was hardly better than predicting no change. Barriers for electrons failed the same check (1.6 eV off, no better than no change), and oxynitrides, the interface's own dipole and the other properties are unchecked.", "properties": {"barrier for holes": {"bar": "missed, with an error in a change of 0.63 eV, where 0.5 was allowed and predicting no change gives 1.03", "least_change_taken_as_resolved": "0.65 eV"}}, "failed": {"barrier for electrons": "an error in a change of 1.63 eV, against a bar of 0.50 and 1.60 for predicting no change"}}, "known_limit": "Against 12 measured cases on GaN and SiC, ten of this method's conduction edges were within about 0.8 eV, as often high as low. MgO's was about 3 eV too low, and that of an oxide of Al and Ti 1.5 eV too high. So a change in the barrier for electrons between insulators was no better than predicting none.", "caveats": ["By our own rule, a cell is partly crystallised if its cations' strongest Bragg peak is over half a perfect crystal's. Glassy ones have 0.15 to 0.4 of it, and some lie between.", "The hybrid's gaps of these glasses can miss those of real films by about 2 eV either way. Silica's is 9.9 eV against a measured 8.9 (Afanas'ev and Stesmans, 2000), and MgO's barriers on GaN are 2.3 eV for holes and 0.1 for electrons, against a measured 1.2 and 2.8 (Supardan and colleagues, 2019)."], "quench_ps": 14.1, "partly_crystallised": false, "strongest_bragg_peak_of_the_cations": 0.146, "barriers_ev": {"electrons": 2.002, "holes": 1.395}, "r2scan_gap_at_one_k_point_ev": 2.287, "largest_force_left_ev_angstrom": 0.059, "structure_from_learned_potential": {"lattice_angstrom": [[9.567, 5.524, 0.0], [-9.567, 5.524, 0.0], [0.0, 0.0, 44.999]], "sites_fractional": [["Ga", 0.9996, 0.5035, 0.6224], ["Ga", 0.163, 0.8371, 0.6242], ["Ga", 0.9972, 0.0034, 0.6195], ["Ga", 0.1603, 0.3341, 0.6232], ["Ga", 0.3302, 0.6671, 0.6233], ["Ga", 0.3326, 0.167, 0.6255], ["Ga", 0.4841, 0.4942, 0.6223], ["Ga", 0.6609, 0.835, 0.6223], ["Ga", 0.4905, 0.9949, 0.6264], ["Ga", 0.6591, 0.3379, 0.6252], ["Ga", 0.8328, 0.6687, 0.6216], ["Ga", 0.8324, 0.1693, 0.6245], ["N", 0.1658, 0.6725, 0.6093], ["N", 0.3293, 1.0, 0.6099], ["N", 0.1685, 0.1703, 0.6095], ["N", 0.3243, 0.4995, 0.6078], ["N", 0.496, 0.8356, 0.6086], ["N", 0.4942, 0.3324, 0.6086], ["N", 0.6601, 0.6638, 0.6107], ["N", 0.8281, 0.0024, 0.608], ["N", 0.6609, 0.1675, 0.6128], ["N", 0.828, 0.4985, 0.6095], ["N", 0.9982, 0.8345, 0.6076], ["N", 0.9949, 0.3349, 0.6089], ["Ga", 0.1672, 0.6681, 0.566], ["Ga", 0.3329, 0.9999, 0.5665], ["Ga", 0.1686, 0.1681, 0.566], ["Ga", 0.3321, 0.5002, 0.5653], ["Ga", 0.4992, 0.8342, 0.5659], ["Ga", 0.4991, 0.3325, 0.5659], ["Ga", 0.6656, 0.6662, 0.5661], ["Ga", 0.8322, 0.0006, 0.5652], ["Ga", 0.6654, 0.1664, 0.5674], ["Ga", 0.8321, 0.4989, 0.5659], ["Ga", 0.0007, 0.8332, 0.565], ["Ga", 0.9994, 0.3333, 0.5658], ["N", 0.0, 0.5, 0.5516], ["N", 0.1667, 0.8333, 0.5516], ["N", 0.0, 0.0, 0.5516], ["N", 0.1667, 0.3333, 0.5516], ["N", 0.3333, 0.6667, 0.5516], ["N", 0.3333, 0.1667, 0.5516], ["N", 0.5, 0.5, 0.5516], ["N", 0.6667, 0.8333, 0.5516], ["N", 0.5, 0.0, 0.5516], ["N", 0.6667, 0.3333, 0.5516], ["N", 0.8333, 0.6667, 0.5516], ["N", 0.8333, 0.1667, 0.5516], ["Ga", 0.0, 0.5, 0.5081], ["Ga", 0.1667, 0.8333, 0.5081], ["Ga", 0.0, 0.0, 0.5081], ["Ga", 0.1667, 0.3333, 0.5081], ["Ga", 0.3333, 0.6667, 0.5081], ["Ga", 0.3333, 0.1667, 0.5081], ["Ga", 0.5, 0.5, 0.5081], ["Ga", 0.6667, 0.8333, 0.5081], ["Ga", 0.5, 0.0, 0.5081], ["Ga", 0.6667, 0.3333, 0.5081], ["Ga", 0.8333, 0.6667, 0.5081], ["Ga", 0.8333, 0.1667, 0.5081], ["N", 0.1667, 0.6667, 0.4939], ["N", 0.3333, 1.0, 0.4939], ["N", 0.1667, 0.1667, 0.4939], ["N", 0.3333, 0.5, 0.4939], ["N", 0.5, 0.8333, 0.4939], ["N", 0.5, 0.3333, 0.4939], ["N", 0.6667, 0.6667, 0.4939], ["N", 0.8333, 1.0, 0.4939], ["N", 0.6667, 0.1667, 0.4939], ["N", 0.8333, 0.5, 0.4939], ["N", 0.0, 0.8333, 0.4939], ["N", 1.0, 0.3333, 0.4939], ["Ga", 0.1667, 0.6667, 0.4504], ["Ga", 0.3333, 1.0, 0.4504], ["Ga", 0.1667, 0.1667, 0.4504], ["Ga", 0.3333, 0.5, 0.4504], ["Ga", 0.5, 0.8333, 0.4504], ["Ga", 0.5, 0.3333, 0.4504], ["Ga", 0.6667, 0.6667, 0.4504], ["Ga", 0.8333, 1.0, 0.4504], ["Ga", 0.6667, 0.1667, 0.4504], ["Ga", 0.8333, 0.5, 0.4504], ["Ga", 0.0, 0.8333, 0.4504], ["Ga", 1.0, 0.3333, 0.4504], ["N", 0.0, 0.5, 0.4361], ["N", 0.1667, 0.8333, 0.4361], ["N", 0.0, 0.0, 0.4361], ["N", 0.1667, 0.3333, 0.4361], ["N", 0.3333, 0.6667, 0.4361], ["N", 0.3333, 0.1667, 0.4361], ["N", 0.5, 0.5, 0.4361], ["N", 0.6667, 0.8333, 0.4361], ["N", 0.5, 0.0, 0.4361], ["N", 0.6667, 0.3333, 0.4361], ["N", 0.8333, 0.6667, 0.4361], ["N", 0.8333, 0.1667, 0.4361], ["Ga", 0.0, 0.5, 0.3926], ["Ga", 0.1667, 0.8333, 0.3926], ["Ga", 0.0, 0.0, 0.3926], ["Ga", 0.1667, 0.3333, 0.3926], ["Ga", 0.3333, 0.6667, 0.3926], ["Ga", 0.3333, 0.1667, 0.3926], ["Ga", 0.5, 0.5, 0.3926], ["Ga", 0.6667, 0.8333, 0.3926], ["Ga", 0.5, 0.0, 0.3926], ["Ga", 0.6667, 0.3333, 0.3926], ["Ga", 0.8333, 0.6667, 0.3926], ["Ga", 0.8333, 0.1667, 0.3926], ["N", 0.1667, 0.6667, 0.3784], ["N", 0.3333, 1.0, 0.3784], ["N", 0.1667, 0.1667, 0.3784], ["N", 0.3333, 0.5, 0.3784], ["N", 0.5, 0.8333, 0.3784], ["N", 0.5, 0.3333, 0.3784], ["N", 0.6667, 0.6667, 0.3784], ["N", 0.8333, 1.0, 0.3784], ["N", 0.6667, 0.1667, 0.3784], ["N", 0.8333, 0.5, 0.3784], ["N", 0.0, 0.8333, 0.3784], ["N", 1.0, 0.3333, 0.3784], ["H", 0.3333, 1.0, 0.3558], ["H", 0.1667, 0.1667, 0.3558], ["H", 0.3333, 0.5, 0.3558], ["H", 0.5, 0.8333, 0.3558], ["H", 0.6667, 0.6667, 0.3558], ["H", 0.6667, 0.1667, 0.3558], ["H", 0.8333, 0.5, 0.3558], ["H", 0.0, 0.8333, 0.3558], ["H", 1.0, 0.3333, 0.3558], ["Ga", 0.004, 0.4998, 0.9991], ["Ga", 0.1631, 0.8293, 0.0011], ["Ga", 0.9982, 0.9975, 0.0074], ["Ga", 0.1718, 0.3346, 0.9968], ["Ga", 0.3334, 0.6631, 0.0025], ["Ga", 0.3336, 0.161, 0.9985], ["Ga", 0.4992, 0.4946, 0.9994], ["Ga", 0.6604, 0.8301, 0.0031], ["Ga", 0.4992, 0.9964, 0.0003], ["Ga", 0.6689, 0.3308, 0.9983], ["Ga", 0.8277, 0.661, 0.0001], ["Ga", 0.8305, 0.1653, 0.9975], ["N", 0.1656, 0.6646, 0.0149], ["N", 0.3314, 0.9975, 0.0144], ["N", 0.1671, 0.1657, 0.0132], ["N", 0.3335, 0.4946, 0.0151], ["N", 0.4943, 0.8319, 0.0165], ["N", 0.501, 0.3286, 0.0132], ["N", 0.663, 0.6623, 0.0144], ["N", 0.8323, 0.0001, 0.0143], ["N", 0.6655, 0.1644, 0.0141], ["N", 0.8353, 0.4974, 0.0137], ["N", 0.9942, 0.8281, 0.0148], ["N", 0.0028, 0.3307, 0.0118], ["Ga", 0.1664, 0.666, 0.058], ["Ga", 0.3339, 0.0004, 0.0575], ["Ga", 0.1692, 0.1693, 0.0578], ["Ga", 0.3336, 0.499, 0.0578], ["Ga", 0.4985, 0.8336, 0.0588], ["Ga", 0.5009, 0.3329, 0.0569], ["Ga", 0.6658, 0.6653, 0.0578], ["Ga", 0.8319, 0.001, 0.0584], ["Ga", 0.6666, 0.1667, 0.0572], ["Ga", 0.8336, 0.4988, 0.0572], ["Ga", 0.9992, 0.8311, 0.0587], ["Ga", 0.0009, 0.3331, 0.0563], ["N", 0.0, 0.5, 0.0719], ["N", 0.1667, 0.8333, 0.0719], ["N", 0.0, 0.0, 0.0719], ["N", 0.1667, 0.3333, 0.0719], ["N", 0.3333, 0.6667, 0.0719], ["N", 0.3333, 0.1667, 0.0719], ["N", 0.5, 0.5, 0.0719], ["N", 0.6667, 0.8333, 0.0719], ["N", 0.5, 0.0, 0.0719], ["N", 0.6667, 0.3333, 0.0719], ["N", 0.8333, 0.6667, 0.0719], ["N", 0.8333, 0.1667, 0.0719], ["Ga", 0.0, 0.5, 0.1154], ["Ga", 0.1667, 0.8333, 0.1154], ["Ga", 0.0, 0.0, 0.1154], ["Ga", 0.1667, 0.3333, 0.1154], ["Ga", 0.3333, 0.6667, 0.1154], ["Ga", 0.3333, 0.1667, 0.1154], ["Ga", 0.5, 0.5, 0.1154], ["Ga", 0.6667, 0.8333, 0.1154], ["Ga", 0.5, 0.0, 0.1154], ["Ga", 0.6667, 0.3333, 0.1154], ["Ga", 0.8333, 0.6667, 0.1154], ["Ga", 0.8333, 0.1667, 0.1154], ["N", 0.1667, 0.6667, 0.1297], ["N", 0.3333, 1.0, 0.1297], ["N", 0.1667, 0.1667, 0.1297], ["N", 0.3333, 0.5, 0.1297], ["N", 0.5, 0.8333, 0.1297], ["N", 0.5, 0.3333, 0.1297], ["N", 0.6667, 0.6667, 0.1297], ["N", 0.8333, 1.0, 0.1297], ["N", 0.6667, 0.1667, 0.1297], ["N", 0.8333, 0.5, 0.1297], ["N", 0.0, 0.8333, 0.1297], ["N", 1.0, 0.3333, 0.1297], ["Ga", 0.1667, 0.6667, 0.1731], ["Ga", 0.3333, 1.0, 0.1731], ["Ga", 0.1667, 0.1667, 0.1731], ["Ga", 0.3333, 0.5, 0.1731], ["Ga", 0.5, 0.8333, 0.1731], ["Ga", 0.5, 0.3333, 0.1731], ["Ga", 0.6667, 0.6667, 0.1731], ["Ga", 0.8333, 1.0, 0.1731], ["Ga", 0.6667, 0.1667, 0.1731], ["Ga", 0.8333, 0.5, 0.1731], ["Ga", 0.0, 0.8333, 0.1731], ["Ga", 1.0, 0.3333, 0.1731], ["N", 0.0, 0.5, 0.1874], ["N", 0.1667, 0.8333, 0.1874], ["N", 0.0, 0.0, 0.1874], ["N", 0.1667, 0.3333, 0.1874], ["N", 0.3333, 0.6667, 0.1874], ["N", 0.3333, 0.1667, 0.1874], ["N", 0.5, 0.5, 0.1874], ["N", 0.6667, 0.8333, 0.1874], ["N", 0.5, 0.0, 0.1874], ["N", 0.6667, 0.3333, 0.1874], ["N", 0.8333, 0.6667, 0.1874], ["N", 0.8333, 0.1667, 0.1874], ["Ga", 0.0, 0.5, 0.2309], ["Ga", 0.1667, 0.8333, 0.2309], ["Ga", 0.0, 0.0, 0.2309], ["Ga", 0.1667, 0.3333, 0.2309], ["Ga", 0.3333, 0.6667, 0.2309], ["Ga", 0.3333, 0.1667, 0.2309], ["Ga", 0.5, 0.5, 0.2309], ["Ga", 0.6667, 0.8333, 0.2309], ["Ga", 0.5, 0.0, 0.2309], ["Ga", 0.6667, 0.3333, 0.2309], ["Ga", 0.8333, 0.6667, 0.2309], ["Ga", 0.8333, 0.1667, 0.2309], ["N", 0.1667, 0.6667, 0.2451], ["N", 0.3333, 1.0, 0.2451], ["N", 0.1667, 0.1667, 0.2451], ["N", 0.3333, 0.5, 0.2451], ["N", 0.5, 0.8333, 0.2451], ["N", 0.5, 0.3333, 0.2451], ["N", 0.6667, 0.6667, 0.2451], ["N", 0.8333, 1.0, 0.2451], ["N", 0.6667, 0.1667, 0.2451], ["N", 0.8333, 0.5, 0.2451], ["N", 0.0, 0.8333, 0.2451], ["N", 1.0, 0.3333, 0.2451], ["H", 0.3333, 1.0, 0.2678], ["H", 0.1667, 0.1667, 0.2678], ["H", 0.3333, 0.5, 0.2678], ["H", 0.5, 0.8333, 0.2678], ["H", 0.6667, 0.6667, 0.2678], ["H", 0.6667, 0.1667, 0.2678], ["H", 0.8333, 0.5, 0.2678], ["H", 0.0, 0.8333, 0.2678], ["H", 1.0, 0.3333, 0.2678], ["O", 0.3051, 0.3047, 0.7745], ["O", 0.1303, 0.0955, 0.8192], ["Be", 0.4833, 0.9549, 0.775], ["Be", 0.5702, 0.4602, 0.6761], ["O", 0.2123, 0.9396, 0.8926], ["Be", 0.8996, 0.3132, 0.7357], ["Be", 0.3617, 0.0591, 0.8821], ["O", 0.245, 0.6058, 0.8084], ["O", 0.6667, 0.7353, 0.9182], ["O", 0.5618, 0.3215, 0.765], ["O", 0.3525, 0.661, 0.6629], ["Be", 0.8078, 0.1184, 0.8341], ["O", 0.5204, 0.6759, 0.8144], ["Be", 0.6434, 0.5905, 0.7314], ["O", 0.6486, 0.9863, 0.9089], ["Be", 0.5053, 0.2258, 0.6813], ["Be", 0.7857, 0.8769, 0.8028], ["Be", 0.6559, 0.8797, 0.7516], ["O", 0.4877, 0.0028, 0.9587], ["O", 0.0695, 0.5875, 0.7679], ["O", 0.6928, 0.3366, 0.9568], ["O", 0.4369, 0.4462, 0.6623], ["O", 0.3479, 0.137, 0.8558], ["O", 0.0156, 0.5423, 0.6619], ["Zr", 0.4732, 0.8076, 0.6908], ["O", 0.8071, 0.6366, 0.9598], ["Zr", 0.1837, 0.5834, 0.9244], ["O", 0.3197, 0.7878, 0.9187], ["Be", 0.3109, 0.6716, 0.839], ["O", 0.6709, 0.921, 0.7181], ["Be", 0.2955, 0.8592, 0.8181], ["Be", 0.5993, 0.2266, 0.7422], ["Be", 0.7925, 0.692, 0.6896], ["O", 0.0078, 0.7969, 0.7803], ["O", 0.3572, 0.1465, 0.6658], ["O", 0.6508, 0.5788, 0.6976], ["O", 0.0234, 0.522, 0.9575], ["O", 0.4751, 0.4681, 0.9581], ["Be", 0.0032, 0.0788, 0.8013], ["Be", 0.0141, 0.2696, 0.6844], ["O", 0.3309, 0.8416, 0.7201], ["Zr", 0.5236, 0.7959, 0.9293], ["O", 0.8175, 0.5093, 0.7953], ["O", 0.3329, 0.6333, 0.9623], ["Zr", 0.963, 0.8871, 0.7474], ["O", 0.1232, 0.1896, 0.8703], ["O", 0.4702, 0.1067, 0.9064], ["Be", 0.5435, 0.9132, 0.8446], ["O", 0.781, 0.8798, 0.7681], ["O", 0.9531, 0.7554, 0.8626], ["O", 0.2836, 0.3819, 0.7135], ["O", 0.0049, 0.3743, 0.7089], ["O", 0.3252, 0.87, 0.785], ["Be", 0.7175, 0.6473, 0.9341], ["O", 0.9696, 0.2966, 0.7643], ["O", 0.7678, 0.59, 0.9069], ["O", 0.6574, 0.8539, 0.663], ["O", 0.5614, 0.1075, 0.7681], ["Be", 0.2282, 0.1524, 0.7873], ["Be", 0.3614, 0.5118, 0.9487], ["O", 0.8677, 0.1719, 0.6652], ["O", 0.8662, 0.9432, 0.8849], ["O", 0.5663, 0.5848, 0.867], ["O", 0.8772, 0.6922, 0.6625], ["O", 0.8478, 0.2863, 0.8267], ["O", 0.3257, 0.1635, 0.9569], ["O", 0.5159, 0.8399, 0.7668], ["Be", 0.5182, 0.6812, 0.8503], ["O", 0.5864, 0.2731, 0.8188], ["O", 0.124, 0.3354, 0.8187], ["O", 0.6258, 0.8393, 0.965], ["O", 0.6394, 0.0591, 0.8326], ["Zr", 0.9401, 0.383, 0.8721], ["Be", 0.4143, 0.5183, 0.8849], ["Be", 0.1658, 0.2367, 0.836], ["Zr", 0.659, 0.1533, 0.9308], ["O", 0.8858, 0.8404, 0.7031], ["O", 0.791, 0.66, 0.7453], ["Be", 0.6796, 0.2084, 0.8248], ["Zr", 0.8512, 0.5003, 0.9319], ["Zr", 0.9514, 0.6941, 0.819], ["O", 0.2225, 0.3513, 0.9561], ["O", 0.1514, 0.3359, 0.6639], ["O", 0.0663, 0.089, 0.769], ["O", 0.9872, 0.6169, 0.7095], ["Be", 0.6485, 0.408, 0.7964], ["O", 0.9956, 0.1468, 0.7121], ["O", 0.1494, 0.9708, 0.7248], ["O", 0.5542, 0.4792, 0.8006], ["O", 0.0153, 0.5659, 0.9009], ["O", 0.3374, 0.354, 0.895], ["O", 0.8627, 0.15, 0.869], ["O", 0.3825, 0.8323, 0.8413], ["Be", 0.2954, 0.4015, 0.6794], ["O", 0.8026, 0.1608, 0.958], ["O", 0.8626, 0.0276, 0.8163], ["Be", 0.0074, 0.499, 0.6942], ["Zr", 0.3459, 0.4807, 0.8069], ["O", 0.4519, 0.9587, 0.667], ["Be", 0.1125, 0.8511, 0.8675], ["O", 0.6242, 0.3583, 0.6658], ["Be", 0.2344, 0.0385, 0.8276], ["O", 0.4945, 0.1676, 0.7128], ["O", 0.3488, 0.5773, 0.8568], ["Be", 0.3768, 0.5177, 0.7334], ["O", 0.1056, 0.3985, 0.8959], ["Be", 0.9629, 0.0898, 0.8739], ["Be", 0.3118, 0.2544, 0.8683], ["O", 0.3795, 0.58, 0.9152], ["Be", 0.0091, 0.6718, 0.6753], ["O", 0.1299, 0.8405, 0.6674], ["Be", 0.4978, 0.1818, 0.7858], ["O", 0.3959, 0.6583, 0.7226], ["Zr", 0.0304, 0.4392, 0.801], ["O", 0.0072, 0.5455, 0.8383], ["O", 0.3451, 0.1214, 0.8006], ["O", 0.7766, 0.3416, 0.7375], ["Be", 0.4298, 0.2405, 0.8283], ["O", 0.7855, 0.3255, 0.9021], ["Zr", 0.3044, 0.9618, 0.9343], ["Zr", 0.1324, 0.2807, 0.7443], ["O", 0.1541, 0.8418, 0.9613], ["Zr", 0.8305, 0.9942, 0.6879], ["Zr", 0.3034, 0.9879, 0.6999], ["Be", 0.9947, 0.8671, 0.6736], ["Be", 0.3438, 0.3105, 0.9497], ["Be", 0.6288, 0.6304, 0.8102], ["O", 0.6166, 0.8421, 0.8619], ["O", 0.2597, 0.4937, 0.7629], ["Zr", 0.3011, 0.7061, 0.7577], ["Be", 0.4766, 0.3986, 0.7671], ["O", 0.3407, 0.3269, 0.8359], ["O", 0.5075, 0.5238, 0.7472], ["Zr", 0.8833, 0.5479, 0.7493], ["O", 0.9805, 0.9848, 0.6596], ["Zr", 0.7614, 0.7331, 0.8777], ["Be", 0.7373, 0.9757, 0.8826], ["O", 0.1717, 0.8738, 0.8331], ["O", 0.7808, 0.7411, 0.8202], ["Be", 0.1832, 0.3174, 0.8921]]}, "structure_after_r2scan": {"lattice_angstrom": [[9.567, 5.524, 0.0], [-9.567, 5.524, 0.0], [0.0, 0.0, 44.999]], "sites_fractional": [["Ga", 0.0019, 0.5035, 0.6224], ["Ga", 0.1652, 0.837, 0.6242], ["Ga", 0.9992, 0.003, 0.6196], ["Ga", 0.1627, 0.3337, 0.6234], ["Ga", 0.3328, 0.6673, 0.6234], ["Ga", 0.3349, 0.1668, 0.6254], ["Ga", 0.4863, 0.4942, 0.6223], ["Ga", 0.6633, 0.8356, 0.6224], ["Ga", 0.4928, 0.9948, 0.6264], ["Ga", 0.6614, 0.3382, 0.6251], ["Ga", 0.8351, 0.6688, 0.6219], ["Ga", 0.835, 0.1693, 0.6247], ["N", 0.1682, 0.6727, 0.6093], ["N", 0.3313, 0.9998, 0.6099], ["N", 0.1705, 0.1701, 0.6095], ["N", 0.3264, 0.4994, 0.608], ["N", 0.4982, 0.8356, 0.6086], ["N", 0.4962, 0.3324, 0.6086], ["N", 0.6625, 0.6641, 0.6109], ["N", 0.8305, 0.0027, 0.6081], ["N", 0.6634, 0.1678, 0.6129], ["N", 0.8305, 0.4991, 0.6096], ["N", 0.0001, 0.8341, 0.6077], ["N", 0.9974, 0.335, 0.6091], ["Ga", 0.1677, 0.6683, 0.5661], ["Ga", 0.3332, 0.9999, 0.5665], ["Ga", 0.1689, 0.1682, 0.566], ["Ga", 0.3322, 0.5, 0.5654], ["Ga", 0.4993, 0.8341, 0.5659], ["Ga", 0.4992, 0.3325, 0.5659], ["Ga", 0.6659, 0.6662, 0.5663], ["Ga", 0.8325, 0.0007, 0.5653], ["Ga", 0.6657, 0.1664, 0.5675], ["Ga", 0.8324, 0.4991, 0.566], ["Ga", 0.0009, 0.8332, 0.5651], ["Ga", 0.9997, 0.3333, 0.5659], ["N", 0.0, 0.5, 0.5516], ["N", 0.1667, 0.8333, 0.5516], ["N", 0.0, 0.0, 0.5516], ["N", 0.1667, 0.3333, 0.5516], ["N", 0.3333, 0.6667, 0.5516], ["N", 0.3333, 0.1667, 0.5516], ["N", 0.5, 0.5, 0.5516], ["N", 0.6667, 0.8333, 0.5516], ["N", 0.5, 0.0, 0.5516], ["N", 0.6667, 0.3333, 0.5516], ["N", 0.8333, 0.6667, 0.5516], ["N", 0.8333, 0.1667, 0.5516], ["Ga", 0.0, 0.5, 0.5081], ["Ga", 0.1667, 0.8333, 0.5081], ["Ga", 0.0, 0.0, 0.5081], ["Ga", 0.1667, 0.3333, 0.5081], ["Ga", 0.3333, 0.6667, 0.5081], ["Ga", 0.3333, 0.1667, 0.5081], ["Ga", 0.5, 0.5, 0.5081], ["Ga", 0.6667, 0.8333, 0.5081], ["Ga", 0.5, 0.0, 0.5081], ["Ga", 0.6667, 0.3333, 0.5081], ["Ga", 0.8333, 0.6667, 0.5081], ["Ga", 0.8333, 0.1667, 0.5081], ["N", 0.1667, 0.6667, 0.4939], ["N", 0.3333, 1.0, 0.4939], ["N", 0.1667, 0.1667, 0.4939], ["N", 0.3333, 0.5, 0.4939], ["N", 0.5, 0.8333, 0.4939], ["N", 0.5, 0.3333, 0.4939], ["N", 0.6667, 0.6667, 0.4939], ["N", 0.8333, 1.0, 0.4939], ["N", 0.6667, 0.1667, 0.4939], ["N", 0.8333, 0.5, 0.4939], ["N", 0.0, 0.8333, 0.4939], ["N", 1.0, 0.3333, 0.4939], ["Ga", 0.1667, 0.6667, 0.4504], ["Ga", 0.3333, 1.0, 0.4504], ["Ga", 0.1667, 0.1667, 0.4504], ["Ga", 0.3333, 0.5, 0.4504], ["Ga", 0.5, 0.8333, 0.4504], ["Ga", 0.5, 0.3333, 0.4504], ["Ga", 0.6667, 0.6667, 0.4504], ["Ga", 0.8333, 1.0, 0.4504], ["Ga", 0.6667, 0.1667, 0.4504], ["Ga", 0.8333, 0.5, 0.4504], ["Ga", 0.0, 0.8333, 0.4504], ["Ga", 1.0, 0.3333, 0.4504], ["N", 0.0, 0.5, 0.4361], ["N", 0.1667, 0.8333, 0.4361], ["N", 0.0, 0.0, 0.4361], ["N", 0.1667, 0.3333, 0.4361], ["N", 0.3333, 0.6667, 0.4361], ["N", 0.3333, 0.1667, 0.4361], ["N", 0.5, 0.5, 0.4361], ["N", 0.6667, 0.8333, 0.4361], ["N", 0.5, 0.0, 0.4361], ["N", 0.6667, 0.3333, 0.4361], ["N", 0.8333, 0.6667, 0.4361], ["N", 0.8333, 0.1667, 0.4361], ["Ga", 0.0, 0.5, 0.3926], ["Ga", 0.1667, 0.8333, 0.3926], ["Ga", 0.0, 0.0, 0.3926], ["Ga", 0.1667, 0.3333, 0.3926], ["Ga", 0.3333, 0.6667, 0.3926], ["Ga", 0.3333, 0.1667, 0.3926], ["Ga", 0.5, 0.5, 0.3926], ["Ga", 0.6667, 0.8333, 0.3926], ["Ga", 0.5, 0.0, 0.3926], ["Ga", 0.6667, 0.3333, 0.3926], ["Ga", 0.8333, 0.6667, 0.3926], ["Ga", 0.8333, 0.1667, 0.3926], ["N", 0.1667, 0.6667, 0.3784], ["N", 0.3333, 1.0, 0.3784], ["N", 0.1667, 0.1667, 0.3784], ["N", 0.3333, 0.5, 0.3784], ["N", 0.5, 0.8333, 0.3784], ["N", 0.5, 0.3333, 0.3784], ["N", 0.6667, 0.6667, 0.3784], ["N", 0.8333, 1.0, 0.3784], ["N", 0.6667, 0.1667, 0.3784], ["N", 0.8333, 0.5, 0.3784], ["N", 0.0, 0.8333, 0.3784], ["N", 1.0, 0.3333, 0.3784], ["H", 0.3333, 1.0, 0.3558], ["H", 0.1667, 0.1667, 0.3558], ["H", 0.3333, 0.5, 0.3558], ["H", 0.5, 0.8333, 0.3558], ["H", 0.6667, 0.6667, 0.3558], ["H", 0.6667, 0.1667, 0.3558], ["H", 0.8333, 0.5, 0.3558], ["H", 0.0, 0.8333, 0.3558], ["H", 1.0, 0.3333, 0.3558], ["Ga", 0.0075, 0.502, 0.9988], ["Ga", 0.167, 0.8313, 0.0009], ["Ga", 0.0011, 0.9993, 0.007], ["Ga", 0.1752, 0.3367, 0.9965], ["Ga", 0.3365, 0.6645, 0.0023], ["Ga", 0.3369, 0.1627, 0.9985], ["Ga", 0.5025, 0.4965, 0.9995], ["Ga", 0.6636, 0.832, 0.003], ["Ga", 0.5029, 0.999, 0.0003], ["Ga", 0.6726, 0.3332, 0.9979], ["Ga", 0.8313, 0.663, 0.9999], ["Ga", 0.8341, 0.1673, 0.9975], ["N", 0.1691, 0.6665, 0.0148], ["N", 0.3348, 0.9993, 0.0144], ["N", 0.1701, 0.1674, 0.013], ["N", 0.3365, 0.4962, 0.0152], ["N", 0.4974, 0.8337, 0.0164], ["N", 0.5043, 0.3302, 0.0133], ["N", 0.6665, 0.6642, 0.0144], ["N", 0.8351, 0.0018, 0.0144], ["N", 0.6691, 0.1668, 0.014], ["N", 0.8386, 0.4993, 0.0136], ["N", 0.9979, 0.8304, 0.0146], ["N", 0.0062, 0.3328, 0.0119], ["Ga", 0.1667, 0.6661, 0.0578], ["Ga", 0.3342, 0.0005, 0.0575], ["Ga", 0.1695, 0.1696, 0.0576], ["Ga", 0.3337, 0.4991, 0.0577], ["Ga", 0.4986, 0.8337, 0.0587], ["Ga", 0.5014, 0.333, 0.0568], ["Ga", 0.666, 0.6653, 0.0577], ["Ga", 0.8323, 0.0012, 0.0583], ["Ga", 0.6668, 0.1671, 0.0571], ["Ga", 0.8339, 0.4989, 0.057], ["Ga", 0.9994, 0.8311, 0.0584], ["Ga", 0.0013, 0.3334, 0.0562], ["N", 0.0, 0.5, 0.0719], ["N", 0.1667, 0.8333, 0.0719], ["N", 0.0, 0.0, 0.0719], ["N", 0.1667, 0.3333, 0.0719], ["N", 0.3333, 0.6667, 0.0719], ["N", 0.3333, 0.1667, 0.0719], ["N", 0.5, 0.5, 0.0719], ["N", 0.6667, 0.8333, 0.0719], ["N", 0.5, 0.0, 0.0719], ["N", 0.6667, 0.3333, 0.0719], ["N", 0.8333, 0.6667, 0.0719], ["N", 0.8333, 0.1667, 0.0719], ["Ga", 0.0, 0.5, 0.1154], ["Ga", 0.1667, 0.8333, 0.1154], ["Ga", 0.0, 0.0, 0.1154], ["Ga", 0.1667, 0.3333, 0.1154], ["Ga", 0.3333, 0.6667, 0.1154], ["Ga", 0.3333, 0.1667, 0.1154], ["Ga", 0.5, 0.5, 0.1154], ["Ga", 0.6667, 0.8333, 0.1154], ["Ga", 0.5, 0.0, 0.1154], ["Ga", 0.6667, 0.3333, 0.1154], ["Ga", 0.8333, 0.6667, 0.1154], ["Ga", 0.8333, 0.1667, 0.1154], ["N", 0.1667, 0.6667, 0.1297], ["N", 0.3333, 1.0, 0.1297], ["N", 0.1667, 0.1667, 0.1297], ["N", 0.3333, 0.5, 0.1297], ["N", 0.5, 0.8333, 0.1297], ["N", 0.5, 0.3333, 0.1297], ["N", 0.6667, 0.6667, 0.1297], ["N", 0.8333, 1.0, 0.1297], ["N", 0.6667, 0.1667, 0.1297], ["N", 0.8333, 0.5, 0.1297], ["N", 0.0, 0.8333, 0.1297], ["N", 1.0, 0.3333, 0.1297], ["Ga", 0.1667, 0.6667, 0.1731], ["Ga", 0.3333, 1.0, 0.1731], ["Ga", 0.1667, 0.1667, 0.1731], ["Ga", 0.3333, 0.5, 0.1731], ["Ga", 0.5, 0.8333, 0.1731], ["Ga", 0.5, 0.3333, 0.1731], ["Ga", 0.6667, 0.6667, 0.1731], ["Ga", 0.8333, 1.0, 0.1731], ["Ga", 0.6667, 0.1667, 0.1731], ["Ga", 0.8333, 0.5, 0.1731], ["Ga", 0.0, 0.8333, 0.1731], ["Ga", 1.0, 0.3333, 0.1731], ["N", 0.0, 0.5, 0.1874], ["N", 0.1667, 0.8333, 0.1874], ["N", 0.0, 0.0, 0.1874], ["N", 0.1667, 0.3333, 0.1874], ["N", 0.3333, 0.6667, 0.1874], ["N", 0.3333, 0.1667, 0.1874], ["N", 0.5, 0.5, 0.1874], ["N", 0.6667, 0.8333, 0.1874], ["N", 0.5, 0.0, 0.1874], ["N", 0.6667, 0.3333, 0.1874], ["N", 0.8333, 0.6667, 0.1874], ["N", 0.8333, 0.1667, 0.1874], ["Ga", 0.0, 0.5, 0.2309], ["Ga", 0.1667, 0.8333, 0.2309], ["Ga", 0.0, 0.0, 0.2309], ["Ga", 0.1667, 0.3333, 0.2309], ["Ga", 0.3333, 0.6667, 0.2309], ["Ga", 0.3333, 0.1667, 0.2309], ["Ga", 0.5, 0.5, 0.2309], ["Ga", 0.6667, 0.8333, 0.2309], ["Ga", 0.5, 0.0, 0.2309], ["Ga", 0.6667, 0.3333, 0.2309], ["Ga", 0.8333, 0.6667, 0.2309], ["Ga", 0.8333, 0.1667, 0.2309], ["N", 0.1667, 0.6667, 0.2451], ["N", 0.3333, 1.0, 0.2451], ["N", 0.1667, 0.1667, 0.2451], ["N", 0.3333, 0.5, 0.2451], ["N", 0.5, 0.8333, 0.2451], ["N", 0.5, 0.3333, 0.2451], ["N", 0.6667, 0.6667, 0.2451], ["N", 0.8333, 1.0, 0.2451], ["N", 0.6667, 0.1667, 0.2451], ["N", 0.8333, 0.5, 0.2451], ["N", 0.0, 0.8333, 0.2451], ["N", 1.0, 0.3333, 0.2451], ["H", 0.3333, 1.0, 0.2678], ["H", 0.1667, 0.1667, 0.2678], ["H", 0.3333, 0.5, 0.2678], ["H", 0.5, 0.8333, 0.2678], ["H", 0.6667, 0.6667, 0.2678], ["H", 0.6667, 0.1667, 0.2678], ["H", 0.8333, 0.5, 0.2678], ["H", 0.0, 0.8333, 0.2678], ["H", 1.0, 0.3333, 0.2678], ["O", 0.3162, 0.3105, 0.7744], ["O", 0.1423, 0.1021, 0.8195], ["Be", 0.4929, 0.9597, 0.7748], ["Be", 0.5769, 0.4649, 0.6762], ["O", 0.2223, 0.9446, 0.8926], ["Be", 0.9074, 0.3129, 0.7355], ["Be", 0.3715, 0.0633, 0.8821], ["O", 0.2554, 0.6126, 0.8086], ["O", 0.6806, 0.7442, 0.9181], ["O", 0.5736, 0.3293, 0.7648], ["O", 0.3588, 0.6644, 0.6629], ["Be", 0.8191, 0.1255, 0.8341], ["O", 0.532, 0.6832, 0.8147], ["Be", 0.6512, 0.5958, 0.7316], ["O", 0.6596, 0.9928, 0.909], ["Be", 0.5111, 0.2294, 0.6811], ["Be", 0.7961, 0.8831, 0.8032], ["Be", 0.6654, 0.8825, 0.7519], ["O", 0.4962, 0.0095, 0.9589], ["O", 0.0768, 0.5912, 0.7678], ["O", 0.7003, 0.3413, 0.9567], ["O", 0.4429, 0.4493, 0.6625], ["O", 0.3608, 0.1433, 0.8559], ["O", 0.021, 0.544, 0.6618], ["Zr", 0.4805, 0.8098, 0.6908], ["O", 0.8155, 0.6416, 0.9596], ["Zr", 0.1939, 0.5897, 0.9244], ["O", 0.3315, 0.7938, 0.9187], ["Be", 0.3216, 0.6771, 0.8392], ["O", 0.6792, 0.9205, 0.7183], ["Be", 0.3068, 0.8644, 0.8183], ["Be", 0.6087, 0.231, 0.7418], ["Be", 0.8029, 0.6923, 0.6909], ["O", 0.0164, 0.8027, 0.781], ["O", 0.363, 0.1492, 0.6657], ["O", 0.6571, 0.5831, 0.6978], ["O", 0.0301, 0.5249, 0.9575], ["O", 0.4802, 0.4704, 0.9584], ["Be", 0.0151, 0.0852, 0.8016], ["Be", 0.0206, 0.2708, 0.6846], ["O", 0.34, 0.8471, 0.7202], ["Zr", 0.5342, 0.8012, 0.9288], ["O", 0.8264, 0.5138, 0.7955], ["O", 0.3392, 0.6355, 0.9623], ["Zr", 0.9728, 0.8907, 0.7479], ["O", 0.1353, 0.1978, 0.8703], ["O", 0.48, 0.1115, 0.9064], ["Be", 0.5548, 0.9204, 0.845], ["O", 0.7906, 0.8833, 0.7685], ["O", 0.9647, 0.7619, 0.8626], ["O", 0.292, 0.3859, 0.7137], ["O", 0.0113, 0.3763, 0.7086], ["O", 0.3355, 0.8753, 0.7852], ["Be", 0.7325, 0.6562, 0.9333], ["O", 0.9795, 0.3009, 0.7642], ["O", 0.7812, 0.598, 0.9063], ["O", 0.6641, 0.8583, 0.6629], ["O", 0.5703, 0.1125, 0.7679], ["Be", 0.2401, 0.1588, 0.7873], ["Be", 0.3687, 0.5156, 0.9486], ["O", 0.8739, 0.1726, 0.6654], ["O", 0.8791, 0.9526, 0.8851], ["O", 0.5786, 0.5933, 0.8674], ["O", 0.883, 0.694, 0.6627], ["O", 0.8589, 0.2925, 0.8262], ["O", 0.3316, 0.1661, 0.957], ["O", 0.5258, 0.845, 0.7667], ["Be", 0.5302, 0.6885, 0.8505], ["O", 0.5976, 0.2798, 0.8186], ["O", 0.1367, 0.341, 0.8187], ["O", 0.6331, 0.8428, 0.9649], ["O", 0.6504, 0.066, 0.8328], ["Zr", 0.9523, 0.3896, 0.8722], ["Be", 0.4269, 0.5257, 0.885], ["Be", 0.1794, 0.2437, 0.8361], ["Zr", 0.6683, 0.1592, 0.9307], ["O", 0.8958, 0.8429, 0.7035], ["O", 0.8002, 0.6612, 0.7449], ["Be", 0.6913, 0.2152, 0.8245], ["Zr", 0.86, 0.506, 0.9316], ["Zr", 0.9614, 0.6983, 0.8192], ["O", 0.2289, 0.3546, 0.956], ["O", 0.1577, 0.3357, 0.6642], ["O", 0.077, 0.094, 0.7692], ["O", 0.991, 0.6174, 0.7093], ["Be", 0.659, 0.415, 0.7964], ["O", 0.0028, 0.1491, 0.7124], ["O", 0.1583, 0.9742, 0.7251], ["O", 0.5652, 0.4865, 0.8005], ["O", 0.026, 0.5717, 0.901], ["O", 0.3503, 0.3611, 0.895], ["O", 0.874, 0.1578, 0.869], ["O", 0.3936, 0.838, 0.8417], ["Be", 0.3019, 0.4037, 0.6796], ["O", 0.8118, 0.1655, 0.9579], ["O", 0.8742, 0.0345, 0.8164], ["Be", 0.0123, 0.5001, 0.694], ["Zr", 0.3579, 0.4877, 0.807], ["O", 0.4579, 0.9609, 0.667], ["Be", 0.124, 0.8561, 0.8673], ["O", 0.6297, 0.3622, 0.6657], ["Be", 0.2458, 0.0444, 0.8276], ["O", 0.5022, 0.1727, 0.7127], ["O", 0.3604, 0.583, 0.8567], ["Be", 0.3836, 0.5219, 0.7337], ["O", 0.1176, 0.405, 0.8962], ["Be", 0.9754, 0.099, 0.8739], ["Be", 0.328, 0.2632, 0.8684], ["O", 0.3906, 0.5864, 0.9153], ["Be", 0.0151, 0.6732, 0.6753], ["O", 0.135, 0.842, 0.6676], ["Be", 0.5088, 0.1886, 0.7855], ["O", 0.4016, 0.6617, 0.7228], ["Zr", 0.0427, 0.4443, 0.8008], ["O", 0.0181, 0.5506, 0.8384], ["O", 0.3565, 0.1276, 0.8005], ["O", 0.7842, 0.3412, 0.7371], ["Be", 0.4416, 0.2455, 0.8281], ["O", 0.7968, 0.3311, 0.9022], ["Zr", 0.3134, 0.967, 0.9343], ["Zr", 0.1419, 0.2845, 0.7445], ["O", 0.1628, 0.8448, 0.9611], ["Zr", 0.8381, 0.9959, 0.6882], ["Zr", 0.3112, 0.9914, 0.6998], ["Be", 0.0001, 0.8678, 0.6735], ["Be", 0.3499, 0.3134, 0.9501], ["Be", 0.6401, 0.6375, 0.8105], ["O", 0.6286, 0.8498, 0.8622], ["O", 0.2669, 0.4979, 0.7632], ["Zr", 0.309, 0.7115, 0.7577], ["Be", 0.4868, 0.405, 0.7672], ["O", 0.3541, 0.3333, 0.8359], ["O", 0.5157, 0.5307, 0.7476], ["Zr", 0.8886, 0.5462, 0.7494], ["O", 0.9862, 0.9856, 0.6596], ["Zr", 0.7745, 0.7432, 0.8773], ["Be", 0.7498, 0.9838, 0.8828], ["O", 0.1841, 0.8805, 0.8333], ["O", 0.7911, 0.7474, 0.8207], ["Be", 0.1955, 0.3244, 0.8922]]}, "definitions": "The barrier for holes is the channel's valence edge less the insulator's, and that for electrons is the insulator's conduction edge less the channel's. By our own rule, the glass's valence edge passes over one filled level for every 20 anions, which in oxides usually puts it 0.2 to 0.7 eV under the highest, and with nitrogen can put it further. Its conduction edge passes over up to as many empty levels that are spread over fewer than ten atoms.", "run_times": ["r²SCAN and HSE06 on the channel's crystal (4 atoms): 11 s on 16 vCPUs (Intel Xeon).", "melt, quench and vibrations of the glass with PET-MAD, 6 runs (124 atoms): 2,640 to 2,899 s each on 4 vCPUs (AMD EPYC).", "r²SCAN relaxation of the glass in the DFT code, 6 runs (124 atoms): 126 to 358 s each on 16 vCPUs (AMD EPYC, Intel Xeon).", "levels of the glass in the DFT code, once with HSE06 and twice with dielectric-dependent PBE0, 6 runs (124 atoms): 159 to 272 s each on 16 vCPUs (AMD EPYC, Intel Xeon).", "melt and quench of the insulator on the channel with PET-MAD, 10 runs (308 atoms): 1,597 to 2,443 s each on 16 vCPUs (AMD EPYC).", "r²SCAN relaxation of the stack in the DFT code, 10 runs (398 atoms): 273 to 1,484 s each on 16 vCPUs (AMD EPYC, Intel Xeon)."]}